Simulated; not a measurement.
{"material": "amorphous Ca₀.₇Ga₀.₃O₀.₉₉N₀.₁₁ on Ge", "family": "amorphous insulators on silicon, germanium and other cubic channels", "design": {"channel": "Ge", "host": "Ca", "guest": "Ga", "share": 0.3, "nitrogen": 0.1}, "what": "one cell of amorphous Ca₀.₇Ga₀.₃O₀.₉₉N₀.₁₁", "formula": "Ca38Ga16N6O53", "method": "Quenched from the melt with the learned potential PET-MAD, which also gave the vibrations, and relaxed with its cell in r²SCAN (our DFT code). The gap with vibrations is from one snapshot, so its difference from the gap at rest is noisy. A gap is at Γ. It passes over one filled level for every 20 anions, and up to as many empty ones that are spread over fewer than ten atoms. The optical permittivity is from r²SCAN in VASP.", "check_against_measurements": {"summary": "This method failed its check, against internal photoemission from one group on 12 channels and photoemission from seven groups on silicon. Between channels, a change in the insulator's conduction edge over the channel's valence edge was 0.68 eV off (root mean square), where 0.5 was allowed and predicting no change gives 0.70. A change of insulator was 0.69 eV off for electrons, against 0.64, and 0.87 for holes, against 0.92. Without silica, both were about twice as far off as predicting no change. Against internal photoemission, the conduction edges of insulators other than silica lay 0.5 eV too low on silicon, on average, and 0.5 eV too high on germanium. Barriers for holes were 0.7 eV too high on average, and Al₂O₃'s and HfO₂'s on silicon 0.9 to 2.3 eV too high. Nine of the alloy channels weren't compared, SiGe among them. The channel's gap, which the barrier for electrons subtracts, is unchecked, as are the density, the permittivity and the bonds.", "properties": {}}, "caveats": ["By our own rule, a cell is partly crystallised if its cations' strongest Bragg peak is over half a perfect crystal's. Glassy ones have 0.15 to 0.4 of it, and some lie between.", "The hybrid's gaps of these glasses can miss those of real films by about 2 eV either way. Silica's is 9.9 eV against a measured 8.9 (Afanas'ev and Stesmans, 2000)."], "quench_ps": 13.8, "partly_crystallised": false, "gap_ev": {"r2scan": 2.388, "hse06": 3.223, "dielectric_dependent_pbe0": 4.312, "dielectric_dependent_pbe0_with_vibrations": 3.846}, "cations": {"Ca": {"anions_around": 5.211, "median_bond_angstrom": 2.353}, "Ga": {"anions_around": 3.875, "median_bond_angstrom": 1.863}}, "largest_force_left_ev_angstrom": 0.019, "structure_from_learned_potential": {"lattice_angstrom": [[12.057, 0.0, 0.0], [0.0, 12.057, 0.0], [0.0, 0.0, 12.057]], "sites_fractional": [["Ga", 0.0811, 0.8899, 0.5039], ["Ca", 0.9543, 0.9894, 0.6987], ["Ca", 0.7363, 0.8772, 0.1266], ["O", 0.341, 0.9623, 0.3972], ["O", 0.291, 0.2599, 0.527], ["O", 0.2956, 0.8241, 0.1685], ["Ca", 0.8962, 0.3799, 0.2756], ["Ga", 0.9494, 0.8376, 0.2831], ["O", 0.0517, 0.5197, 0.6317], ["Ca", 0.9516, 0.7012, 0.9223], ["O", 0.448, 0.667, 0.6871], ["Ga", 0.1273, 0.5208, 0.7642], ["Ca", 0.8944, 0.3905, 0.9979], ["Ca", 0.2056, 0.122, 0.9605], ["Ca", 0.9722, 0.9666, 0.9703], ["O", 0.8111, 0.8679, 0.3408], ["O", 0.2838, 0.509, 0.7275], ["O", 0.0819, 0.8799, 0.3494], ["O", 0.0674, 0.4028, 0.8522], ["Ga", 0.3398, 0.8962, 0.5327], ["O", 0.6513, 0.6598, 0.4516], ["O", 0.5441, 0.9174, 0.7404], ["Ca", 0.604, 0.0679, 0.6237], ["O", 0.9525, 0.9361, 0.1642], ["Ga", 0.5249, 0.7964, 0.9416], ["O", 0.9388, 0.6847, 0.2935], ["N", 0.3078, 0.938, 0.675], ["O", 0.3164, 0.6031, 0.0256], ["Ca", 0.8905, 0.4242, 0.7121], ["Ca", 0.263, 0.7438, 0.7087], ["O", 0.9875, 0.4829, 0.144], ["O", 0.2068, 0.1328, 0.1651], ["Ga", 0.3954, 0.9318, 0.7995], ["Ca", 0.3236, 0.1324, 0.3154], ["Ca", 0.436, 0.6628, 0.1576], ["O", 0.7272, 0.4558, 0.6349], ["O", 0.6081, 0.2748, 0.1357], ["Ca", 0.97, 0.6899, 0.6781], ["Ca", 0.8596, 0.1068, 0.1691], ["Ga", 0.4277, 0.5189, 0.6551], ["Ca", 0.6343, 0.2354, 0.3283], ["Ca", 0.6885, 0.5891, 0.7597], ["Ga", 0.4683, 0.165, 0.8616], ["O", 0.4776, 0.8142, 0.5125], ["O", 0.5079, 0.451, 0.7704], ["Ga", 0.6423, 0.4274, 0.1799], ["O", 0.4957, 0.4825, 0.1832], ["Ca", 0.4203, 0.5943, 0.8816], ["O", 0.869, 0.5924, 0.8001], ["Ga", 0.0604, 0.2514, 0.7874], ["Ca", 0.171, 0.5111, 0.078], ["Ca", 0.2196, 0.7652, 0.998], ["N", 0.6003, 0.6658, 0.9309], ["N", 0.7173, 0.4274, 0.316], ["O", 0.6892, 0.7595, 0.678], ["Ca", 0.4138, 0.3012, 0.1382], ["Ca", 0.1433, 0.9591, 0.1803], ["O", 0.8323, 0.1404, 0.3663], ["Ca", 0.6422, 0.4732, 0.4799], ["Ca", 0.7606, 0.8149, 0.516], ["N", 0.724, 0.4684, 0.0524], ["Ca", 0.25, 0.7757, 0.3381], ["O", 0.6496, 0.9752, 0.4684], ["O", 0.5669, 0.9064, 0.0342], ["O", 0.158, 0.9512, 0.9972], ["O", 0.7808, 0.3318, 0.8421], ["O", 0.575, 0.7707, 0.2613], ["Ga", 0.5203, 0.7127, 0.3955], ["O", 0.0101, 0.272, 0.6441], ["Ga", 0.5416, 0.7866, 0.6537], ["O", 0.4455, 0.4509, 0.5216], ["Ca", 0.1098, 0.2835, 0.2125], ["Ca", 0.9706, 0.1727, 0.4854], ["N", 0.3803, 0.8018, 0.8874], ["Ga", 0.439, 0.2885, 0.5015], ["Ga", 0.9518, 0.632, 0.1485], ["O", 0.0823, 0.0345, 0.5555], ["O", 0.5856, 0.2471, 0.5264], ["Ca", 0.7311, 0.8947, 0.8155], ["O", 0.0722, 0.6815, 0.0685], ["Ca", 0.1292, 0.3761, 0.5326], ["Ca", 0.6054, 0.0947, 0.0723], ["O", 0.9194, 0.858, 0.8268], ["Ca", 0.7431, 0.6489, 0.2858], ["N", 0.8222, 0.7052, 0.0866], ["Ca", 0.6163, 0.3496, 0.9522], ["O", 0.4128, 0.2822, 0.9496], ["O", 0.2062, 0.2106, 0.7916], ["O", 0.4554, 0.1981, 0.7132], ["O", 0.2078, 0.7983, 0.5265], ["Ca", 0.3393, 0.3356, 0.7871], ["O", 0.4434, 0.2798, 0.3449], ["O", 0.3811, 0.0482, 0.9031], ["Ca", 0.2441, 0.1145, 0.6376], ["O", 0.7743, 0.0408, 0.7064], ["O", 0.1192, 0.6687, 0.8087], ["O", 0.3895, 0.6491, 0.3489], ["O", 0.7903, 0.024, 0.0063], ["Ca", 0.6307, 0.317, 0.7021], ["O", 0.6152, 0.1665, 0.8906], ["O", 0.938, 0.2609, 0.1287], ["Ca", 0.7996, 0.1498, 0.8621], ["O", 0.9501, 0.8378, 0.5664], ["O", 0.0393, 0.3102, 0.3866], ["Ca", 0.3799, 0.9559, 0.0698], ["O", 0.9958, 0.1295, 0.8567], ["Ga", 0.7547, 0.0108, 0.3663], ["O", 0.2543, 0.3965, 0.1996], ["Ca", 0.5207, 0.9492, 0.3115], ["O", 0.449, 0.0777, 0.1904], ["Ga", 0.716, 0.6155, 0.0206], ["Ca", 0.3772, 0.4613, 0.3264], ["O", 0.6817, 0.0356, 0.2335]]}, "structure_after_r2scan": {"lattice_angstrom": [[11.816, 0.097, -0.039], [0.097, 12.246, -0.301], [-0.039, -0.301, 12.028]], "sites_fractional": [["Ga", 0.0823, 0.8996, 0.5023], ["Ca", 0.9541, 0.9926, 0.7002], ["Ca", 0.7547, 0.8843, 0.1115], ["O", 0.3616, 0.0123, 0.4477], ["O", 0.2957, 0.2871, 0.5636], ["O", 0.2804, 0.8235, 0.1725], ["Ca", 0.8971, 0.3847, 0.2808], ["Ga", 0.9581, 0.8447, 0.2752], ["O", 0.0412, 0.5288, 0.6375], ["Ca", 0.9426, 0.711, 0.9299], ["O", 0.4553, 0.6635, 0.6818], ["Ga", 0.1245, 0.5312, 0.7674], ["Ca", 0.8972, 0.3866, 0.007], ["Ca", 0.2137, 0.121, 0.9582], ["Ca", 0.9788, 0.9807, 0.9637], ["O", 0.8134, 0.8533, 0.3336], ["O", 0.2807, 0.5157, 0.721], ["O", 0.0807, 0.9082, 0.3482], ["O", 0.0811, 0.4108, 0.8545], ["Ga", 0.3372, 0.8975, 0.536], ["O", 0.647, 0.6646, 0.4446], ["O", 0.5403, 0.9163, 0.7324], ["Ca", 0.5927, 0.0662, 0.6199], ["O", 0.9508, 0.9333, 0.1538], ["Ga", 0.5342, 0.779, 0.9396], ["O", 0.9998, 0.7, 0.2859], ["N", 0.2963, 0.9258, 0.6843], ["O", 0.3121, 0.5977, 0.0187], ["Ca", 0.8904, 0.4299, 0.7216], ["Ca", 0.2587, 0.7397, 0.696], ["O", 0.994, 0.4802, 0.1527], ["O", 0.209, 0.1393, 0.1608], ["Ga", 0.3945, 0.9245, 0.8043], ["Ca", 0.3268, 0.1276, 0.3104], ["Ca", 0.4318, 0.6492, 0.1531], ["O", 0.7273, 0.4568, 0.637], ["O", 0.6013, 0.2664, 0.1372], ["Ca", 0.9545, 0.7005, 0.6886], ["Ca", 0.8587, 0.1132, 0.1724], ["Ga", 0.425, 0.5177, 0.648], ["Ca", 0.6293, 0.227, 0.3338], ["Ca", 0.681, 0.5919, 0.7619], ["Ga", 0.4657, 0.1635, 0.8627], ["O", 0.4742, 0.8133, 0.5089], ["O", 0.5024, 0.4458, 0.7596], ["Ga", 0.643, 0.4146, 0.1935], ["O", 0.4955, 0.4765, 0.1891], ["Ca", 0.4132, 0.5903, 0.8738], ["O", 0.8616, 0.5974, 0.8115], ["Ga", 0.0664, 0.2529, 0.7861], ["Ca", 0.1686, 0.4984, 0.0551], ["Ca", 0.2136, 0.7586, 0.9912], ["N", 0.5933, 0.6402, 0.9451], ["N", 0.714, 0.3958, 0.3291], ["O", 0.6945, 0.7575, 0.6781], ["Ca", 0.4069, 0.3052, 0.1334], ["Ca", 0.1461, 0.9667, 0.1783], ["O", 0.8435, 0.1231, 0.3685], ["Ca", 0.6475, 0.4843, 0.4796], ["Ca", 0.763, 0.8224, 0.5202], ["N", 0.7298, 0.4608, 0.074], ["Ca", 0.204, 0.7421, 0.3173], ["O", 0.6568, 0.9707, 0.4664], ["O", 0.6005, 0.8997, 0.9982], ["O", 0.1662, 0.951, 0.9951], ["O", 0.7775, 0.3377, 0.8458], ["O", 0.5607, 0.7664, 0.2588], ["Ga", 0.5066, 0.7088, 0.3914], ["O", 0.0088, 0.2821, 0.6488], ["Ga", 0.5435, 0.7836, 0.6481], ["O", 0.4506, 0.4566, 0.5104], ["Ca", 0.112, 0.2911, 0.2127], ["Ca", 0.977, 0.1765, 0.4868], ["N", 0.386, 0.7975, 0.8917], ["Ga", 0.4353, 0.2963, 0.4995], ["Ga", 0.9618, 0.6275, 0.1508], ["O", 0.0831, 0.0409, 0.5631], ["O", 0.5781, 0.2407, 0.5262], ["Ca", 0.7197, 0.9156, 0.8244], ["O", 0.0724, 0.6646, 0.0536], ["Ca", 0.1264, 0.3846, 0.5419], ["Ca", 0.6009, 0.0876, 0.0695], ["O", 0.9139, 0.863, 0.8297], ["Ca", 0.7327, 0.6791, 0.2792], ["N", 0.8232, 0.6977, 0.0995], ["Ca", 0.6124, 0.3504, 0.9597], ["O", 0.4058, 0.2864, 0.9432], ["O", 0.2111, 0.2028, 0.7904], ["O", 0.4539, 0.1808, 0.7135], ["O", 0.2105, 0.804, 0.5046], ["Ca", 0.3368, 0.3315, 0.7683], ["O", 0.4272, 0.2788, 0.3442], ["O", 0.3911, 0.0445, 0.9125], ["Ca", 0.2644, 0.1103, 0.6304], ["O", 0.7703, 0.0468, 0.7082], ["O", 0.1171, 0.6792, 0.8092], ["O", 0.3736, 0.6471, 0.3432], ["O", 0.7962, 0.0351, 0.0039], ["Ca", 0.6356, 0.3179, 0.6974], ["O", 0.6147, 0.1679, 0.8978], ["O", 0.9383, 0.2615, 0.1322], ["Ca", 0.7996, 0.1587, 0.8639], ["O", 0.9549, 0.8415, 0.568], ["O", 0.0448, 0.3121, 0.3899], ["Ca", 0.3775, 0.938, 0.0647], ["O", 0.9979, 0.139, 0.8573], ["Ga", 0.7604, 0.0009, 0.3618], ["O", 0.2521, 0.4043, 0.1897], ["Ca", 0.5191, 0.9443, 0.3232], ["O", 0.4494, 0.0521, 0.1931], ["Ga", 0.718, 0.6013, 0.0315], ["Ca", 0.3706, 0.4628, 0.3261], ["O", 0.6845, 0.0259, 0.2308]]}, "run_times": ["r²SCAN and HSE06 on the channel's crystal in our DFT code (8 atoms): 44 s on 16 vCPUs (Intel Xeon).", "melt, quench and vibrations of the glass with PET-MAD, 6 runs (113 atoms): 1,853 to 2,839 s each on 4 vCPUs (AMD EPYC).", "r²SCAN relaxation of the glass in our DFT code, 6 runs (113 atoms): 197 to 545 s each on 16 vCPUs (AMD EPYC).", "levels of the glass in our DFT code, once with HSE06 and twice with dielectric-dependent PBE0, 6 runs (113 atoms): 411 to 790 s each on 16 vCPUs (AMD EPYC, Intel Xeon).", "melt and quench of the insulator on the channel with PET-MAD, 10 runs (250 atoms): 606 to 1,412 s each on 16 vCPUs (AMD EPYC, Intel Xeon).", "r²SCAN relaxation of the stack in our DFT code, 10 runs (250 atoms): 272 to 870 s each on 16 vCPUs (AMD EPYC)."]}